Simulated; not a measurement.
{"formula": "CsCeAuS3", "space_group": "P2_1/m", "property": "electric field gradients and quadrupole couplings", "method": {"name": "r²SCAN+rVV10", "program": "dft", "known_error": "These runs use's own PAW data, which differ from the ground state's."}, "notes": ["The gradients are for atoms at rest. Vzz is the tensor's principal value of largest size. A coupling is the size of eQVzz/h, for the isotope's tabulated quadrupole moment Q (Stone, IAEA, INDC(NDS)-0833, 2021). A site's number counts its element's sites in the structure's order.", "Spin–orbit coupling is left out, which can move the gradients at and beside Au and Ce. In our tests it moved some heavy elements' by next to nothing, and Bi's in Bi₂Se₃ by over half.", "The remaining notes are on the crystal's structure and ground state.", "r²SCAN leaves the 4f electron of trivalent Ce at the Fermi level, which can make an insulator a metal. A partly filled 4f shell has several states in r²SCAN, and a calculation can end in one that is up to 0.1 eV per atom above the lowest.", "With spin–orbit coupling a gap in r²SCAN+rVV10 is usually too narrow, so it needn't be nearer the real one than the gap without."], "caution": "Some of these results are doubtful; see the notes after them.", "values": {"sites": {"Cs": {"Vzz_1e21_V_per_m2": -7.33, "asymmetry": 0.51, "isotope": "133Cs", "quadrupole_coupling_size_MHz": 0.608, "highest_NQR_line_MHz": 0.127}, "Au": {"Vzz_1e21_V_per_m2": -27.3, "asymmetry": 0.32, "Vzz_axis": "at 23° to its shortest bond (to S)", "isotope": "197Au", "quadrupole_coupling_size_MHz": 362, "highest_NQR_line_MHz": 184}, "Ce": {"Vzz_1e21_V_per_m2": null}, "S1": {"Vzz_1e21_V_per_m2": 9.85, "asymmetry": 0.0, "isotope": "33S", "quadrupole_coupling_size_MHz": 16.5, "highest_NQR_line_MHz": 8.27}, "S2": {"Vzz_1e21_V_per_m2": -0.38, "asymmetry": 1.0, "isotope": "33S", "quadrupole_coupling_size_MHz": 0.634, "highest_NQR_line_MHz": 0.366}, "S3": {"Vzz_1e21_V_per_m2": 9.74, "asymmetry": 0.44, "isotope": "33S", "quadrupole_coupling_size_MHz": 16.3, "highest_NQR_line_MHz": 8.43}}}, "structure": {"cell": {"a": 9.052, "b": 4.139, "c": 9.901, "beta": 111.98}, "sites": [["Cs", "2e", 0.2372, 0.25, 0.264], ["Au", "2e", 0.0316, 0.25, 0.6074], ["Ce", "2e", 0.6855, 0.25, 0.161], ["S", "2e", 0.1264, 0.25, 0.8672], ["S", "2e", 0.5272, 0.25, 0.8617], ["S", "2e", 0.7577, 0.25, 0.4431]], "relaxed_in": "r²SCAN+rVV10", "starting_structure": "a guess, made by putting other elements into a known structure and scaling its cell"}, "ground_state": {"method": "r²SCAN+rVV10", "program": "dft", "energy_above_hull_meV_per_atom": 71, "magnetic_order": "none"}, "notes_on_the_results": {"notes": ["In 10²¹ V/m², Vzz comes out as +10.6 (asymmetry 0.44) at Ce. That isn't given as a value, since the f shell may be partly filled, and this calculation can't be relied on for which of its orbitals are filled.", "By Löwdin's projections in the DFT code, Au's d orbitals hold 9.66 electrons, and dxy + dx²−y² − (dxz + dyz)/2 − dz² is +0.12, with z along the axis of Vzz. These counts move charge from anions to cations, so they compare only between sites with like neighbours, and to about 0.03 electron. A positive imbalance makes Vzz more positive, but uneven p orbitals, which aren't counted, often outweigh it.", "The gradient at Au is less sure than the known error says. Those of linear gold(I) were 11 to 38% too small, and those of square-planar gold(III) up to 1.9 mm/s off, most of all where the measured one is near zero.", "Where the asymmetry is near 1, Vzz's sign and axis say little.", "The remaining notes are on the crystal's structure and ground state.", "The crystal's relaxation moved far from the starting structure.", "The crystal lies 71 meV per atom above another structure of this formula, one from Alexandria in space group Cmcm.", "At its size, the gap in r²SCAN+rVV10 is typically 20 to 40% too narrow, by our tests, and can be under half the real one.", "Its Ce comes out tetravalent, with no moment, which is doubtful in a compound without N, O, F or Cl: in our tests Ce was trivalent in all 30 such compounds that had a gap and a measured structure, though most of their formulas ask for that. So the real crystal, if it exists, may have moments on Ce, and then a narrower gap or none, whatever the method's usual error."]}, "run_times": {"this_property": ["r²SCAN+rVV10 single point with electric field gradients (12 atoms, 120 k-points): 35 s on 4 vCPUs (Intel Xeon).", "r²SCAN+rVV10 single point (12 atoms, 120 k-points): 57 s on 16 vCPUs (Intel Xeon).", "Together these used 18 vCPU-minutes."]}}